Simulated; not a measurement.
{"formula": "Gd3AlO6", "space_group": "Cmc2_1", "property": "Bader charges", "method": {"name": "r²SCAN, with Bader's analysis of the density", "program": "our DFT code", "known_error": "In our tests on over 100 crystals, our DFT code's and VASP's mean charges of an element differed by 0.01 e in the median, and by about 0.3 e at most, in perchlorates, where our DFT code's match a calculation with all the electrons."}, "notes": ["Sites are numbered by element in the order of the structure's list, and are given only where an element's atoms differ by 0.05 e or more.", "A Bader charge is not an oxidation state: in a salt it's usually smaller, and in an alloy it also counts how the atoms share the space.", "Our own script averages the atoms' charges, and gives any maximum of the density on a bond between two like atoms of a non-metal or metalloid to those atoms.", "The remaining notes are on the crystal's structure and ground state.", "The gap in r²SCAN is typically 20 to 30% too narrow, by our tests.", "r²SCAN can choose the wrong magnetic order, or give one to a crystal that really has none."], "caution": "The crystal's structure or ground state is in some doubt; see the notes after the results.", "values": {"mean_charges_e": {"Gd": 2.15, "Al": 2.54, "O": -1.5}, "charges_of_unlike_sites_e": {"O1": -1.57, "O2": -1.57, "O3": -1.55, "O4": -1.38}, "mean_basin_volumes_Å3": {"Gd": 14.5, "Al": 3.7, "O": 14.9}}, "structure": {"cell": {"a": 8.952, "b": 11.218, "c": 5.43}, "sites": [["Gd", "4a", 0, 0.1042, 0], ["Gd", "8b", 0.1923, 0.3938, 0.0431], ["Al", "4a", 0, 0.3062, 0.58], ["O", "4a", 0, 0.2861, 0.2573], ["O", "4a", 0, 0.454, 0.7], ["O", "8b", 0.1518, 0.2394, 0.7399], ["O", "8b", 0.16, 0.0142, 0.2737]], "relaxed_in": "r²SCAN", "starting_structure": "a calculated one from the Open Quantum Materials Database"}, "ground_state": {"method": "r²SCAN", "program": "our DFT code", "energy_above_hull_meV_per_atom": 12, "magnetic_order": "antiferromagnetic", "kind_of_order_is_decided_in_this_method": false}, "notes_on_the_results": {"notes": ["The remaining notes are on the crystal's structure and ground state.", "The magnetic order is undecided, since the lowest states are too close to rank with confidence.", "The gap depends on the order: in r²SCAN and on the same k-points, another state, with a net moment of 7.0 μB per formula unit, has a gap that is 0.08 eV narrower."]}, "run_times": {"this_property": ["Our DFT code, r²SCAN single point with Bader charges (20 atoms, 180 k-points, spin-polarised): 75 s on 16 vCPUs (Intel Xeon)."]}}